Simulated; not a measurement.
{"formula": "MgZn6Ga2", "space_group": "Immm", "property": "orbital make-up of the electronic states", "method": {"name": "r²SCAN, with Löwdin's projections of the states", "program": "our DFT code", "known_error": "In our tests on 61 crystals, our DFT code and VASP agreed within 0.05 eV on a centre and 1 point on a share nine times in ten, but another choice of orbitals often changes a share by 10 to 60% of itself, and typically moves a centre by 0.1 eV, or by 0.3 for an early metal's d and 0.7 for a metal's p."}, "notes": ["Our DFT code projects the states on free atoms' orbitals, made orthogonal by Löwdin's method, and our own script averages over energy, so counts and shares are approximate.", "A shell's centre is the mean energy of the middle 80% of its filled states, over all its element's atoms, and its marks are the means around their 10% and 90% points. Its count includes its share of the bonds, so a formally empty shell has one too.", "In our tests against measurement (in arXiv:1505.05245 and arXiv:2007.11150), r²SCAN put the d states of Zn and Cd 1.6 to 3.2 eV too high.", "Energies are from the Fermi level, and states are counted down to −17 eV. A shell may have gaps between its marks, so its centre is a mean and needn't be a level. Weight in a distant band can pull a mark far out, and the centre too.", "Densities of states are of both spins, and are converged to about 5%, except beside narrow peaks and in dips. Those at the Fermi level are averaged over about 0.1 eV, so beside a steep edge they take in its tail."], "caution": "Some of these results are doubtful; see the notes after them.", "structure": {"cell": {"a": 3.063, "b": 7.475, "c": 12.743}, "sites": [["Mg", "2a", 0, 0, 0], ["Zn", "4h", 0, 0.1731, 0.5], ["Zn", "8l", 0, 0.3274, 0.3249], ["Ga", "4j", 0.5, 0, 0.3533]], "relaxed_in": "r²SCAN", "starting_structure": "a calculated one from the Alexandria database"}, "values": {"filled_shells": {"Zn 3d": {"electrons_per_atom": 10.0, "centre_eV": -7.93, "lower_mark_eV": -8.4, "upper_mark_eV": -7.4}, "Ga 4s": {"electrons_per_atom": 1.6, "centre_eV": -6.42, "lower_mark_eV": -10.2, "upper_mark_eV": -1.5}, "Ga 4p": {"electrons_per_atom": 3.0, "centre_eV": -4.17, "lower_mark_eV": -8.6, "upper_mark_eV": -1.0}}, "states_at_the_fermi_level_per_eV_per_atom": 0.3, "mean_states_per_eV_per_atom_in_ranges_from_the_fermi_level": {"−1.5 to 0 eV": 0.27, "−0.3 to 0 eV": 0.3, "0 to 0.3 eV": 0.31, "0 to 1.5 eV": 0.32}, "shares_at_the_fermi_level_percent": {"Ga 4p": 21, "Ga 4s": 11, "Zn 3d": 2, "the rest": 66}, "states_at_the_fermi_level_per_eV_per_atom_of_its_element": {"Zn 3d": 0.009, "Ga 4s": 0.15, "Ga 4p": 0.29}}, "ground_state": {"method": "r²SCAN", "program": "our DFT code", "energy_above_hull_meV_per_atom": 101, "magnetic_order": "none"}, "notes_on_the_results": {"notes": ["Within 1.5 eV of the Fermi level the density of states, per eV and atom and averaged over about 0.1 eV, is highest (0.34) at +0.65 eV. Within 1.5 eV of the Fermi level it is lowest (0.24) at −1.10 eV.", "The rest of the states lies in shells that aren't named, such as most elements' outer s, or in no orbital, as between the atoms. At the Fermi level it is so large that the named shells are a poor description. Most metals' empty p shells aren't projected on, so their neighbours' counts and shares take in part of that weight."]}, "run_times": {"this_property": ["Our DFT code, r²SCAN single point with density of states (9 atoms, 12×12×12 k-mesh, 22×22×22 k-mesh for the density of states): 72 s on 16 vCPUs (AMD EPYC)."]}}